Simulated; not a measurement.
{"material": "amorphous Ge₄₀In₁₇Te₄₃", "family": "infrared chalcogenide glasses", "design": {"base": "Te", "second": "Ge", "second_percent": 40, "third": "In", "third_percent": 17, "fourth": null, "fourth_percent": 0}, "nominal_atomic_percent": {"Ge": 40.0, "In": 17.0, "Te": 43.0}, "method": "One cell of this glass, which learned potentials quenched from the melt and DFT then relaxed. One cell's values scatter about the glass's. The melts were cooled under a load, which was chosen to bring six trial glasses near their measured densities. So fast a quench leaves more disorder than a real glass has, and the composition may really crystallise or unmix. VASP then calculated the cells in r²SCAN+rVV10 at one k-point, without spin. A cell counts as relaxed if no force is over 0.15 eV/Å. A learned potential proposes how the ions follow a strain or a field, and directions in which it slides are pinned. That can leave one cell's modulus a fifth too high. The moduli are Voigt's averages, an upper bound. Neighbours are counted within 0.4 Å of the sum of their covalent radii but not across four-membered rings, and their means are over the atoms. The mean bond length averages each kind of bond's median. The formation energy is from the elements' crystals and molecules, whose runs had their own cutoff and k-meshes, with no correction. The electrons' responses are plain r²SCAN's. The spectrum is of independent electrons on a finer mesh, with the empty bands raised by HSE06's shift. Tauc's line is fitted where α is 100,000 to 400,000 per cm. The index is at 1550 nm, from that spectrum alone. The index leaves out the defects' absorption, below the Tauc gap or under 0.25 eV in r²SCAN. A nearly gapless cell's index can be a fifth from the others'.", "check_against_measurements": {"summary": "Against measurements on chalcogenide films and glasses, this method's mean error, and its root-mean-square error in a change, were: density 3% low and 4% (32 cases, and 1 with no value); Young's modulus 14% low and 20% (32 cases); index 7% high and 11% (18 cases); dielectric constant κ 4% high and 24% (8 cases, and 2 with no value); Tauc gap 22% low and 29% (27 cases). Over amorphous materials of all sorts, they were 1% high and 2% for 50 bond lengths, and 1% high and 13% for 53 coordination numbers. Between like materials the Tauc gap did no better than predicting no change. There were too few cases to judge dielectric constant κ. No formation energy or thermal conductivity was compared.", "properties": {"density": {"bar": "met", "least_change_taken_as_resolved": "10%"}, "Young's modulus": {"bar": "missed, with an error in a change of 20%, against a bar of 13% and 44% for predicting no change", "least_change_taken_as_resolved": "22%"}, "refractive index": {"bar": "missed, with an error in a change of 11%, against a bar of 3.5% and 22% for predicting no change", "least_change_taken_as_resolved": "13%"}, "mean bond length": {"bar": "missed, with an error in a change of 2.7% among films, against a bar of 2% and 22% for predicting no change", "least_change_taken_as_resolved": "4%"}, "mean coordination number": {"bar": "missed, with an error in a change of 13% (15% among films), against a bar of 10% and 69% for predicting no change", "least_change_taken_as_resolved": "17%"}}, "failed": {"Tauc gap, between like materials": "an error in a change of 29%, against a bar of 9% and 24% for predicting no change"}}, "atoms_in_the_cell": {"Ge": 39, "In": 16, "Te": 42}, "density_g_per_cm3": 5.725, "youngs_modulus_gpa": 37.532, "mean_coordination": 3.34, "mean_bond_length_angstrom": 2.753, "formation_energy_ev_per_atom": -0.041, "bulk_modulus_gpa": 26.663, "shear_modulus_gpa": 14.83, "failures": [], "structure_from_the_learned_potential": {"cubic_cell_side_angstrom": 14.235, "positions_angstrom": {"Ge": [[9.777, 6.571, 5.315], [13.462, 13.213, 8.732], [1.326, 4.59, 10.884], [5.837, 13.512, 11.124], [8.062, 2.79, 3.415], [10.389, 3.373, 2.587], [11.056, 8.721, 5.118], [11.354, 5.161, 4.033], [7.742, 8.734, 12.767], [11.284, 9.43, 2.614], [7.853, 14.062, 6.866], [10.288, 2.165, 12.871], [9.209, 5.088, 7.232], [12.377, 1.856, 2.131], [9.649, 5.849, 9.521], [13.729, 11.728, 0.588], [6.793, 9.944, 10.689], [9.865, 2.738, 6.838], [7.974, 6.542, 3.636], [5.069, 11.967, 8.167], [7.771, 2.063, 5.754], [13.028, 4.157, 5.533], [11.827, 2.277, 10.804], [11.795, 8.465, 11.643], [6.465, 4.631, 3.049], [0.278, 8.391, 3.811], [13.075, 1.426, 8.71], [13.519, 12.085, 6.387], [5.417, 5.763, 10.052], [3.713, 9.599, 7.921], [4.257, 0.99, 2.978], [3.741, 5.566, 13.638], [12.158, 2.096, 6.495], [5.823, 2.153, 14.045], [2.427, 5.632, 6.53], [2.747, 8.694, 10.154], [11.573, 4.74, 10.519], [13.347, 8.103, 6.006], [14.141, 5.904, 6.863]], "In": [[7.499, 10.153, 6.305], [7.792, 9.984, 2.129], [0.084, 9.659, 10.806], [9.751, 13.135, 5.17], [2.458, 13.156, 3.317], [3.77, 11.883, 14.152], [13.76, 3.921, 0.404], [6.954, 2.709, 9.861], [9.345, 12.642, 12.416], [2.226, 8.872, 2.064], [1.784, 1.642, 5.867], [13.395, 13.285, 12.51], [9.695, 4.346, 0.199], [3.171, 0.517, 13.555], [3.701, 4.933, 3.842], [2.606, 1.031, 10.662]], "Te": [[7.881, 1.143, 12.381], [1.378, 10.069, 13.836], [13.584, 6.094, 9.517], [9.124, 7.508, 1.495], [9.47, 1.532, 9.094], [7.97, 5.102, 11.3], [4.249, 7.09, 1.603], [1.852, 13.057, 6.09], [4.467, 3.479, 11.348], [1.127, 6.091, 13.2], [12.863, 6.71, 2.434], [1.343, 12.621, 10.213], [4.659, 7.598, 11.935], [6.838, 0.781, 2.102], [11.674, 12.226, 10.367], [1.223, 2.563, 8.494], [3.262, 2.867, 1.321], [0.157, 9.809, 7.668], [3.145, 8.064, 5.745], [13.583, 10.874, 3.413], [4.509, 2.041, 5.348], [10.264, 9.895, 13.29], [10.244, 10.67, 6.755], [11.012, 0.232, 0.226], [10.138, 8.37, 9.542], [4.375, 11.122, 11.054], [0.799, 14.0, 1.255], [6.82, 4.657, 0.377], [4.928, 0.478, 8.851], [0.624, 3.327, 3.906], [6.417, 8.621, 4.175], [2.799, 6.178, 9.142], [6.711, 4.242, 7.056], [6.279, 8.596, 8.402], [9.789, 11.858, 2.625], [11.633, 5.914, 12.887], [6.72, 10.961, 13.984], [12.296, 0.265, 4.604], [14.172, 1.983, 12.223], [6.05, 12.484, 5.595], [7.774, 12.208, 9.688], [4.01, 10.96, 2.775]]}}, "structure_relaxed_by_dft": {"cubic_cell_side_angstrom": 14.275, "positions_angstrom": {"Ge": [[9.753, 6.667, 5.374], [13.553, 13.233, 8.662], [1.226, 4.605, 10.916], [5.893, 13.572, 11.163], [8.126, 2.841, 3.518], [10.52, 3.348, 2.765], [11.094, 8.787, 5.2], [11.335, 5.268, 4.097], [7.828, 8.784, 12.778], [11.386, 9.475, 2.709], [7.548, 14.104, 7.009], [10.442, 2.049, 12.94], [9.209, 5.093, 7.26], [12.598, 1.857, 2.333], [9.647, 5.837, 9.566], [13.711, 11.78, 0.416], [6.868, 10.065, 10.728], [9.864, 2.728, 6.935], [7.998, 6.629, 3.646], [4.696, 11.504, 8.027], [7.765, 2.051, 5.816], [12.979, 4.214, 5.573], [11.82, 2.252, 10.784], [11.825, 8.488, 11.616], [6.515, 4.669, 3.081], [0.348, 8.381, 3.875], [13.177, 1.41, 8.761], [13.551, 12.182, 6.221], [5.574, 5.789, 10.149], [2.963, 9.552, 7.806], [4.321, 0.975, 2.964], [3.882, 5.641, 13.686], [12.178, 2.148, 6.596], [5.923, 2.155, 14.17], [2.344, 5.532, 6.524], [2.582, 8.453, 10.146], [11.591, 4.727, 10.553], [13.4, 8.076, 6.033], [14.141, 5.897, 6.965]], "In": [[7.619, 10.323, 6.283], [7.941, 10.115, 2.175], [0.064, 9.851, 10.907], [9.593, 13.29, 5.279], [2.513, 13.153, 3.226], [3.707, 11.957, 14.022], [13.766, 3.985, 0.379], [6.911, 2.644, 9.887], [9.178, 12.649, 12.811], [2.192, 8.844, 1.982], [1.654, 1.609, 5.826], [13.694, 13.27, 12.325], [9.891, 4.184, 0.312], [2.964, 0.544, 13.547], [3.695, 4.844, 3.718], [2.757, 1.148, 10.646]], "Te": [[7.94, 1.159, 12.491], [1.386, 10.064, 13.777], [13.555, 6.198, 9.592], [9.151, 7.613, 1.495], [9.487, 1.472, 9.173], [8.005, 5.037, 11.409], [4.345, 7.139, 1.647], [1.906, 13.046, 6.002], [4.54, 3.538, 11.499], [1.21, 6.117, 13.264], [12.902, 6.704, 2.472], [1.541, 12.73, 10.013], [4.759, 7.715, 11.925], [6.932, 0.782, 2.217], [11.733, 12.407, 10.352], [1.254, 2.613, 8.488], [3.238, 2.797, 1.261], [0.159, 9.859, 7.691], [3.144, 7.957, 5.702], [13.725, 10.864, 3.402], [4.406, 2.071, 5.325], [10.36, 9.981, 13.316], [10.365, 10.819, 6.815], [11.14, 14.215, 0.017], [10.039, 8.376, 9.581], [4.436, 11.236, 11.042], [0.764, 14.032, 1.237], [6.971, 4.641, 0.408], [5.098, 0.458, 8.845], [0.395, 3.27, 3.788], [6.482, 8.755, 4.196], [2.849, 6.026, 9.12], [6.693, 4.275, 7.107], [6.213, 8.982, 8.366], [9.962, 11.943, 2.742], [11.613, 5.901, 12.959], [6.825, 11.08, 14.021], [12.268, 0.229, 4.782], [14.263, 1.993, 12.278], [5.957, 12.5, 5.501], [8.079, 12.361, 10.084], [4.044, 10.96, 2.55]]}}, "run_times": ["melt and quench on a learned NEP in LAMMPS, and an anneal on PET-MAD-S 1.6, 6 runs (97 to 103 atoms): 791 to 847 s each on 4 vCPUs (Intel Xeon).", "r²SCAN+rVV10 relaxation in VASP, 6 runs (97 to 103 atoms): 643 to 920 s each on 16 vCPUs (AMD EPYC, Intel Xeon).", "r²SCAN response to a field in VASP, 2 runs (97 atoms): 2,848 to 3,528 s each on 16 vCPUs (AMD EPYC).", "r²SCAN+rVV10 force constants in VASP, with no result: 254 s on 16 vCPUs (AMD EPYC).", "r²SCAN+rVV10 elastic constants in VASP, 6 runs (97 to 103 atoms): 696 to 1,638 s each on 16 vCPUs (AMD EPYC, Intel Xeon).", "HSE06 levels in VASP, 4 runs (97 to 103 atoms): 185 to 247 s each on 16 vCPUs (AMD EPYC, Intel Xeon).", "r²SCAN optical spectrum in VASP, 4 runs (97 to 103 atoms): 308 to 980 s each on 16 vCPUs (AMD EPYC, Intel Xeon).", "r²SCAN response to a field in VASP, with no result, 2 runs: 65 to 97 s each on 16 vCPUs (AMD EPYC).", "r²SCAN+rVV10 force constants in VASP (97 atoms): 777 s on 16 vCPUs (AMD EPYC)."]}